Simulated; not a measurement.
{"material": "amorphous Si₈₅Y₉Al₆ oxynitride with 37% N", "nominal_atomic_percent": {"Al": 2.29, "N": 22.9, "O": 39.0, "Si": 32.39, "Y": 3.43}, "how_its_cells_were_made": "The learned potential PET-MAD-S 1.6 cooled 6 melts of about 99 atoms (starting temperature 3900 to 4300 K) at 86 to 95 K/ps, with its pressure corrected to DFT's, to 45% of their starting temperature, and then to 300 K in a few ps. VASP, in r²SCAN+rVV10 without spin, then relaxed each glass's atoms and volume at 0 K. Springs kept the hot anions from pairing. So fast a quench leaves more disorder than a real glass has, and the composition may really crystallise or unmix.", "cells": 6, "density": {"method": "The volume that VASP's r²SCAN+rVV10 gave after the learned potential's quench.", "known_error": "It was 4% from the measured density (root mean square) in 45 oxide glasses and dense films.", "g_per_cm3": 2.89}, "thermal_conductivity": {"method": "Calculated by the harmonic theory of Allen and Feldman, in r²SCAN+rVV10 without spin, by our plane-wave PAW DFT code. That relaxed each cell's atoms again at its volume, to 0.003 eV/Å, and found its force constants by perturbation theory, at 500 eV and Γ. They were interpolated to 4×4×4 wavevectors, with the long-ranged forces of the Born charges. A mode's diffusivity sums its couplings to the others by the heat flux, and we gave that sum's delta function a Gaussian's standard deviation of 1.6 to 1.7 meV, which is four spacings of the lower half of the modes. The modes have Bose–Einstein statistics, and the structure is frozen at every temperature. Anharmonicity, the long free paths of sound waves, any electrons' heat and a film's interfaces are left out.", "known_error": "It usually reads low, and it failed its check on films. For about 55 bulk oxide glasses at room temperature, it gave a median 0.8 of the measured value, and 0.65 to 1.1 for eight in ten. About a quarter of those were measured as diffusivities, which we multiplied by our own heat capacities. For 19 oxide and nitride films the median was 0.8 too, but that range was 0.5 to 1.6, and it predicted the changes between one laboratory's films no better than assuming none. In–Zn and In–Ga–Zn oxides read 0.45 to 0.75, and no oxide of Hf or Zr could be checked. Other temperatures are nearly unchecked, and the cold values can be much lower still, as Si₃N₄'s was at 100 K.", "numerical_tests": "In tests on three to fourteen oxide cells each, other k-points, a higher cutoff or HSE06 moved the value at 300 K by under 2%. Twice the atoms moved Al₂O₃'s by 2%, and SiO₂'s by −1 ± 8%. VASP's force constants, with our own sum, agreed within 3% in two cells.", "at_300_k_w_per_m_k": 0.997, "its_standard_error_over_the_cells": 0.04, "by_cell_at_300_k_w_per_m_k": {"1": 0.964, "2": 0.981, "3": 1.04, "4": 0.845, "5": 1.03, "6": 1.13}, "thermal_diffusivity_at_300_k_mm2_per_s": 0.518, "by_temperature_w_per_m_k": {"100 K": 0.421, "150 K": 0.633, "200 K": 0.79, "250 K": 0.908, "300 K": 0.997, "400 K": 1.12, "500 K": 1.2, "600 K": 1.25}}, "minimum_thermal_conductivity": {"method": "Cahill and Pohl's formula, for comparison, with the speeds of sound from Voigt's averages of VASP's r²SCAN+rVV10 elastic constants. For those a learned potential proposed how the ions follow a strain.", "known_error": "For about 75 oxides and nitrides, the value at 300 K was a median 1.0 times the measured one, and 0.7 to 1.6 for eight in ten. Such cells' Young's moduli average about a fifth under the measured ones, so the speeds are probably a tenth low.", "longitudinal_and_transverse_speeds_km_per_s": [7.47, 4.3], "at_300_k_w_per_m_k": 1.3, "at_high_temperature_w_per_m_k": 1.6}, "thermodynamics": {"method": "Our harmonic sums over the same r²SCAN+rVV10 modes of our DFT code, at constant volume.", "known_error": "They weren't checked against measurements. They leave out anharmonicity, expansion, the glass transition and the configurational entropy.", "heat_capacity_j_per_g_k": {"100 K": 0.209, "150 K": 0.35, "200 K": 0.473, "250 K": 0.578, "300 K": 0.666, "400 K": 0.798, "500 K": 0.886, "600 K": 0.945}, "vibrational_entropy_at_300_k_j_per_k_and_mole_of_atoms": 12.8, "zero_point_energy_mev_per_atom": 103.0}, "vibrations": {"method": "Our sums over the same harmonic r²SCAN+rVV10 modes and Allen–Feldman diffusivities of our DFT code, with the cells pooled. A participation ratio is 1 where all atoms share a mode's energy equally.", "known_error": "They weren't checked against measurements. In four cells of various glasses, VASP's wavenumbers agreed within about 5 cm⁻¹ (root mean square). So small a cell describes the lowest band poorly, and overstates a localised mode's participation ratio.", "columns": ["per cent of the modes", "their mean diffusivity in mm²/s", "per cent of the conductivity at 300 K", "their mean participation ratio at Γ", "per cent of the infrared intensity at Γ, by the Born charges of every cell"], "by_wavenumber_per_cm": {"0 to 100": [3.5, 0.996, 11.3, 0.22, 0.2], "100 to 200": [10.9, 0.706, 23.9, 0.38, 0.9], "200 to 300": [12.3, 0.606, 21.7, 0.46, 1.7], "300 to 400": [13.3, 0.523, 18.0, 0.48, 4.3], "400 to 500": [11.7, 0.425, 11.2, 0.46, 8.0], "500 to 600": [7.4, 0.34, 4.7, 0.4, 5.5], "600 to 700": [6.8, 0.301, 3.2, 0.32, 5.1], "700 to 800": [8.1, 0.249, 2.5, 0.3, 9.2], "800 to 900": [6.6, 0.181, 1.1, 0.21, 17.8], "900 to 1000": [6.5, 0.198, 0.9, 0.16, 20.2], "1000 to 1100": [6.8, 0.25, 0.9, 0.18, 17.6], "1100 to 1200": [5.0, 0.257, 0.5, 0.14, 7.8], "1200 to 1300": [1.1, 0.117, 0.0, 0.04, 1.2], "1300 to 1400": [0.1, 0.062, 0.0, 0.02, 0.2]}}, "dielectric_response": {"method": "Perturbation theory in r²SCAN+rVV10 by our DFT code, on a shifted 2×2×2 mesh, with the ions' part from the harmonic modes at Γ. One soft mode can dominate that part in a cell, so these are medians over every cell.", "known_error": "These weren't themselves checked against measurements. In 356 oxide cells both constants were a median 2% above those of a method in VASP, whose static constant erred by about 25% against measured oxides. That one was 1.6 to 1.8 times too high for five of nine films with much La or Zr, and only 0.4 to 0.6 of the four highest measured constants, those of Nb₂O₅, SrTa₂O₆, LaLuO₃ and a bismuth borate.", "electronic_dielectric_constant": 3.08, "static_dielectric_constant": 6.92, "mean_born_charges_e": {"Al": 2.69, "N": -2.21, "O": -1.88, "Si": 3.24, "Y": 3.54}}, "run_times": ["r²SCAN+rVV10 relaxation, perturbation theory with a field and Allen–Feldman sums in our DFT code, 6 runs (97 to 102 atoms): 351 to 531 s each on 16 vCPUs (AMD EPYC)."]}